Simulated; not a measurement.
{"formula": "Sc6SiTe3Se2", "space_group": "C2/m", "property": "plasma frequency and Fermi velocity", "method": {"name": "r²SCAN", "program": "The DFT code and BoltzTraP2 26.3.1", "known_error": "In our tests on 28 metals, its plasma frequencies missed the measured ones by 13% in the median and were mostly too high, most of all in the magnets Fe and FeSn, at 1.7 and 2.6 times the measured."}, "notes": ["BoltzTraP2 interpolated the bands from 582 irreducible k-points. The sums over the Fermi surface are at 300 K, without spin–orbit coupling. The plasma frequency is Drude's, unscreened. All electrons are taken to have one mean free path λ, which isn't calculated. Correlations that make electrons heavier are left out."], "values": {"plasma_frequency_eV": 3.03, "rms_fermi_velocity_1e5_m_per_s": 3.92, "resistivity_times_mean_free_path_1e-16_ohm_m2": 21.7, "lowest_plasma_frequency_eV": 2.14, "highest_plasma_frequency_eV": 3.43, "resistivity_times_mean_free_path_along_best_axis_1e-16_ohm_m2": 17.0, "resistivity_times_mean_free_path_along_worst_axis_1e-16_ohm_m2": 41.4}, "structure": {"cell": {"a": 6.917, "b": 11.975, "c": 7.041, "beta": 109.12}, "sites": [["Sc", "4i", 0.2438, 0, 0.7841], ["Sc", "8j", 0.2299, 0.1586, 0.2141], ["Si", "2a", 0, 0, 0], ["Te", "2d", 0, 0.5, 0.5], ["Te", "4h", 0, 0.1706, 0.5], ["Se", "4g", 0, 0.3341, 0]], "relaxed_in": "r²SCAN", "starting_structure": "a calculated one from the Alexandria database"}, "ground_state": {"method": "r²SCAN", "program": "dft", "energy_above_hull_meV_per_atom": 4, "magnetic_order": "none"}, "notes_on_the_results": {"notes": ["The plasma frequency is 3.43 eV along b, 3.35 at 5° from a and 2.14 at 5° from the normal to the ab plane, with a root mean square of 3.03. On their own k-mesh, these sums have 0.53 states per eV and atom at the Fermi level.", "The resistivity times λ is 17.0 × 10⁻¹⁶ Ω m² along b, 18.2 at 3° from a and 41.4 at 3° from the normal to the ab plane, with a harmonic mean of 21.7."]}, "run_times": {"this_property": ["r²SCAN single point with band energies, 5 runs (12 atoms, 180 k-points): from 14 s (bands at 84 k-points) to 36 s (bands at 582 k-points) on 16 vCPUs (AMD EPYC), summing to 2.0 min.", "BoltzTraP2, band interpolation and Boltzmann transport, 3 runs (12 atoms, 5 bands): from 3 s (84 irreducible k-points) to 3 s (582 irreducible k-points) on 4 vCPUs (AMD EPYC), summing to 9 s.", "Together these used 33 vCPU-minutes."]}}